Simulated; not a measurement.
{"title": "Co-reactant's ligand exchange, on α-cristobalite SiO₂(101) with 4.9 single silanols per nm²: first In(NMe₂)₃ monomer binds at O–H and loses NMe₂ as HNMe₂; and in this step H₂O replaces the grafted group's NMe₂ with OH, releasing HNMe₂", "sort": "co-reactant's ligand exchange", "process": "Steps of this sort occur in a co-reactant's half-cycle of atomic layer deposition. These molecules and this surface are one of many combinations that were calculated for comparison, and need not be a working process.", "equation": "O–In(NMe₂)₂* + H₂O → O–In(NMe₂)(OH)* + HNMe₂", "notation": "A star marks what is bound to the surface. The atoms before a grafted atom count the surface's hydrogens that its ligands have taken, and it may be bonded to more. NMe₂ is dimethylamido.", "surface": "α-cristobalite SiO₂(101) with 4.9 single silanols per nm², carrying the product of O–H* + In(NMe₂)₃ → O–In(NMe₂)₂* + HNMe₂. Its In atom is bonded to one O and one OH of the face's own", "molecules": ["In(NMe₂)₃, tris(dimethylamido)indium", "H₂O, water", "HNMe₂, dimethylamine"], "series": [{"series": "on several surfaces: first In(NMe₂)₃ monomer binds at X–H and loses NMe₂ as HNMe₂; and in this step H₂O replaces the grafted group's NMe₂ with OH, releasing HNMe₂", "what_changes": "the surface", "here": "α-cristobalite SiO₂(101) with 4.9 single silanols per nm²"}, {"series": "on α-cristobalite SiO₂(101) with 4.9 single silanols per nm²: first M(NMe₂)₃ binds at O–H and loses NMe₂ as HNMe₂; and in this step H₂O replaces the grafted group's NMe₂ with OH, releasing HNMe₂", "what_changes": "the central atom M", "here": "In"}, {"series": "on α-cristobalite SiO₂(101) with 4.9 single silanols per nm²: first InL₃ binds at O–H and loses L as HL; and in this step H₂O replaces the grafted group's L with OH, releasing HL", "what_changes": "the ligand L", "here": "NMe₂"}, {"series": "on α-cristobalite SiO₂(101) with 4.9 single silanols per nm²: first In(NMe₂)₃ monomer binds at O–H and loses NMe₂ as HNMe₂; and in this step HY replaces the grafted group's NMe₂ with Y, releasing HNMe₂", "what_changes": "the molecule HY", "here": "H₂O"}, {"series": "on α-cristobalite SiO₂(101) with 4.9 single silanols per nm²: first In(NMe₂)₃ monomer binds at O–H and loses NMe₂ as HNMe₂; and in this step H₂O replaces the grafted group's NMe₂ with OH, releasing HNMe₂, with or without a helper, whose own adsorption counts in energies from the gas", "what_changes": "the helping molecule", "here": "none"}], "method": {"slab": "The slab was cut from the bulk crystal, with two sheets of tetrahedra. Its lowest layers are held at the bulk's places, and their cut bonds are capped with H. Its top was annealed with the learned potential PET-MAD-S 1.6, and r²SCAN+rVV10 then chose among several forms. The cell has r²SCAN+rVV10's own lattice constants. For this record DFT relaxed all but the 40 held atoms of the slab's 130 (InSi₃₂C₄H₂₇N₂O₆₄), in a periodic cell of 12.86 by 12.86 Å at 99° (1.63 nm²) that is 25 Å high. Any DFT that went into making the slab beforehand, as for its lattice constants, was done in our DFT code, another plane-wave PAW code.", "dft": "Plane-wave PAW DFT in VASP 6.6.1, with a cutoff of 500 eV, the Γ point alone, Gaussian smearing of 0.01 eV and a dipole correction. Each gas is one molecule in a box, at the same cutoff. The PAW datasets are VASP's C_GW_new, H_GW, In_d, N_GW_new, O_GW_new and Si, whose projectors are applied in real space on slabs. Structures were converged on r²SCAN+rVV10's own forces, to 0.03 eV/Å unless a doubt says otherwise, by our optimiser, in which a learned potential only chooses the next point. Each energy is then a single point from a fresh start, with its total moment held at a whole number. Where a closed shell on a slab had orbitals that polarise easily, or a narrow gap, a start with opposed moments was tried too, and a triplet if that won, if the gap was narrow or, in r²SCAN+rVV10, if one atom had filled and empty levels close together. A molecule with a small gap was tried at other total moments. Other methods began from r²SCAN+rVV10's moments, and on a slab kept an open shell's total. The lowest state is given, and that search can miss a lower one. The values in HSE06-D3(BJ), rev-vdW-DF2 and RPBE are such single points on r²SCAN+rVV10's structures, and not those methods' own minima or saddles. RPBE has no dispersion term, so can put a state that dispersion binds, as it does a large adsorbed molecule, far too high. Short launches in RPBE start each run, seed its spins, and print the charges of r²SCAN+rVV10's orbitals, which they then hold still. Their energies and forces, of which VASP can warn, aren't used.", "search": "Paths were searched with the potential PET-MAD (PET-MAD-S 1.6, learned from r²SCAN without spin), with D3(BJ) added. From 6 choices of reacting atoms it relaxed 259 poses with the bonds half made, tried to climb from 33 of them to saddles, and drove the bonds from 20 other starts, and found 36 paths, repeats included. The choices were of these sorts: at the grafted In, with the molecule's hydrogen going straight to the NMe₂; at the grafted In, with the molecule's proton passed on by an OH bonded to one Si; at the grafted In, with the molecule's proton passed on by an OH bonded to one In and one Si. A second learned potential made 165 further searches for saddles and relaxed 200 poses of the adsorbed gas. 8 of the lowest paths were then tried in DFT. The record gives one that runs downhill from the gas if there is one, and otherwise the lowest, preferring those without side reactions. Each saddle has a negative curvature in DFT, and was followed down on both sides. A lower path, or another reaction altogether, may exist. Any barrier between the gas and the path's start wasn't searched for in DFT.", "zero_point_terms": "They are harmonic, from the vibrations of 20 atoms at and around the reacting bonds, with all the others held. Each is for r²SCAN+rVV10's own states, and needn't suit a method whose value is between others. DFT's are from central differences of 0.03 Å, which soften the turning of an X–H, so that a free H₂'s or HF's reads up to about 200i cm⁻¹. "}, "known_errors": ["This sort of step missed our check against measurements. Against 4 measured apparent activation energies, of silanes with silica's OH and of water with Al–CH₃, with zero-point terms added, r²SCAN+rVV10 was off by 0.27 eV on average (31% of their mean size), and too low in 2. On the same structures the error was 0.26 eV (30%) in HSE06-D3(BJ), 0.28 eV (33%) in rev-vdW-DF2, 0.48 eV (56%) in RPBE. Of 5 differences over 0.3 eV between those cases, r²SCAN+rVV10 had the right sign in 3, and was off by 0.45 eV (55%) on average. One reference was measured in supercritical CO₂, and one is our slope through two measured rates. No barrier of a metal precursor, or on a nitride, was checked. As a rough test of energies, one molecule's ligand exchanges in r²SCAN+rVV10 released this share of a whole cycle's measured heat, which includes the film's condensation: 72% for Al₂O₃. These checks, and any counts of repeated searches, are from calculations in our DFT code, another code. On our DFT code's structures for 81 cases, VASP's barriers and energies differed from that code's by a mean 0.016 eV in r²SCAN+rVV10 (1.4% of their mean size), by 0.009 eV or less in HSE06-D3(BJ) and RPBE (under 1%), and by 0.031 eV in rev-vdW-DF2 (3%). In the 38 quickest of 64 cases that were repeated whole, r²SCAN+rVV10's values differed by a median 0.013 eV (1%). But three of those searches ended with another path or site, and had values up to fourfold, or 1.5 eV, apart.", "In 97 random steps of this kind, searched with one potential, a second search with twice the tries found a path more than 0.1 eV lower, or one with no barrier, in 16, where barriers averaged 0.9 eV. Three slower ones hadn't ended, and neither search can find a mechanism that wasn't among its routes.", "In our DFT code, a finer k-mesh moved barriers and reaction energies by under 0.01 eV on average (under 1%), and by 0.17 eV at most.", "Energies are electronic ones, extrapolated to no smearing, with no zero-point, thermal or entropy terms and no spin–orbit coupling. They hold for this slab and coverage, and the slab's size wasn't varied for this case."], "doubts": ["Some of these results are doubtful; see the notes after them."], "reacting_bonds": {"site_and_mechanism": "at the grafted In, with the molecule's proton passed on by an OH bonded to one Si", "bonds_to_form": ["In112–O131", "H132–O105", "H102–N123"], "bonds_to_break": ["O131–H132", "O105–H102"], "bonds_free_to_break_or_stay": ["In112–N123"]}, "outcome": "One saddle was found on the path. The path's largest rise is from the path's end to the products apart.", "values": [{"quantity": "barrier", "definition": "The energy of the saddle less that of the adsorbed complex. The path itself starts 0.10 eV above the latter, and no barrier between those two was calculated.", "eV": {"HSE06-D3(BJ)": 0.23, "rev-vdW-DF2": 0.23, "RPBE": 0.24}, "zero_point_term_to_add_eV": {"r²SCAN+rVV10": -0.04}}, {"quantity": "saddle's energy from the gas", "definition": "The energy of the saddle less that of the reactants apart. It's negative where the saddle lies below the gas's level.", "eV": {"r²SCAN+rVV10": -0.66, "HSE06-D3(BJ)": -0.51, "rev-vdW-DF2": -0.52, "RPBE": -0.06}, "agreement": "The slab's 3 methods with dispersion agree on the sign, and span 0.15 eV, or 23% of r²SCAN+rVV10's value. RPBE, without dispersion, has the same sign as r²SCAN+rVV10.", "zero_point_term_to_add_eV": {"r²SCAN+rVV10": 0.07}}, {"quantity": "reverse barrier", "definition": "The energy of the saddle less that of the path's end.", "eV": {"r²SCAN+rVV10": 0.44, "HSE06-D3(BJ)": 0.43, "rev-vdW-DF2": 0.38, "RPBE": 0.38}, "agreement": "The slab's 3 methods with dispersion span 0.06 eV, or 14% of r²SCAN+rVV10's value.", "zero_point_term_to_add_eV": {"r²SCAN+rVV10": -0.08}}, {"quantity": "largest rise", "definition": "Each method's own largest rise from one state to a later one, between the reactants and the products, among the states that it calculated. In r²SCAN+rVV10 it's from the path's end to the products apart.", "eV": {"r²SCAN+rVV10": 0.92, "HSE06-D3(BJ)": 0.78, "rev-vdW-DF2": 0.77, "RPBE": 0.24}, "agreement": "The slab's 3 methods with dispersion span 0.15 eV, or 16% of r²SCAN+rVV10's value.", "zero_point_term_to_add_eV": {"r²SCAN+rVV10": -0.08}}, {"quantity": "adsorption energy"}, {"quantity": "reaction energy", "definition": "The energy of the products apart less that of the reactants apart. It's negative where the step releases energy. The surface after was relaxed from this path's end, and may not be in its lowest form.", "eV": {"r²SCAN+rVV10": -0.18, "HSE06-D3(BJ)": -0.16, "rev-vdW-DF2": -0.13, "RPBE": -0.49}, "agreement": "The slab's 3 methods with dispersion agree on the sign, and span 0.05 eV, or 28% of r²SCAN+rVV10's value. RPBE, without dispersion, has the same sign as r²SCAN+rVV10.", "zero_point_term_to_add_eV": {"r²SCAN+rVV10": 0.08}}, {"quantity": "reaction energy before anything leaves", "definition": "The energy of the path's end less that of the reactants apart.", "eV": {"r²SCAN+rVV10": -1.1, "HSE06-D3(BJ)": -0.94, "rev-vdW-DF2": -0.9, "RPBE": -0.45}, "agreement": "The slab's 3 methods with dispersion agree on the sign, and span 0.20 eV, or 18% of r²SCAN+rVV10's value. RPBE, without dispersion, has the same sign as r²SCAN+rVV10.", "zero_point_term_to_add_eV": {"r²SCAN+rVV10": 0.16}}, {"quantity": "desorption energy of what leaves", "definition": "The energy of the products apart less that of the path's end. It includes the surface's relaxation afterwards, and no barrier to it was searched for.", "eV": {"r²SCAN+rVV10": 0.92, "HSE06-D3(BJ)": 0.78, "rev-vdW-DF2": 0.77, "RPBE": -0.04}, "agreement": "The slab's 3 methods with dispersion agree on the sign, and span 0.15 eV, or 16% of r²SCAN+rVV10's value. RPBE, without dispersion, has the opposite sign to r²SCAN+rVV10.", "zero_point_term_to_add_eV": {"r²SCAN+rVV10": -0.08}}], "notes": ["A separate search over sites and conformers found no product of this equation alone that lies more than 0.05 eV below this path's.", "In the potential, 2 of the 36 paths that were found reached the product with no saddle.", "HSE06-D3(BJ)'s exact exchange is on VASP's coarser grid (PRECFOCK = Fast). "], "states": {"about": "All of these are r²SCAN+rVV10's, unless a key names another method. An atom's number is its place in the cell, and a bonded neighbour is any atom within about 1.3 times the sum of the covalent radii, which at a saddle can be a mere contact. Energies count from the surface before the step, with any arriving gas far away. An imaginary wavenumber is from DFT's curvature along a direction that the optimiser's model gave, so its size is roughly a lower limit. Stiff vibrations are the harmonic ones above 1300 cm⁻¹, of the atoms around the reacting bonds alone. A slab's gap and edges are those of the whole thin slab at its k-points, surface states and underside included, so they aren't the material's own. Where a molecule has no bound empty level, its LUMO is a state of its box. The dipole is the whole cell's, and is positive where its positive end is on top. Bader's charges are from VASP's smooth valence density, in basins that critic2 found, and in tests lay up to 0.23 e from those of our DFT code (about 6% of Si's, and 10% of H's). ", "in_order": [{"state": "the surface before the step", "is": "a minimum", "lengths_Å": {"H102–N123": 1.68, "O105–H102": 1.02, "In112–N123": 2.09}, "bonded_neighbours_Å": {"H102": "O105 1.02", "O105": "H102 1.02, Si81 1.61", "In112": "O98 2.00, O106 2.28, N123 2.09, N114 2.11", "N123": "C124 1.46, C122 1.46, In112 2.09"}, "bader_charges_e": {"H102": 0.64, "O105": -1.5, "In112": 1.73, "N123": -1.2}, "gap_eV": {"r²SCAN+rVV10": 3.74, "HSE06-D3(BJ)": 4.72}, "band_edges_from_the_vacuum_eV": {"r²SCAN+rVV10": {"highest_filled": -5.6, "lowest_empty": -1.86}, "HSE06-D3(BJ)": {"highest_filled": -6.25, "lowest_empty": -1.54}}, "dipole_e_Å": 0.67}, {"state": "the arriving gas", "is": "a molecule of H₂O", "lengths_Å": {"O131–H132": 0.96}, "stiff_vibrations_per_cm": [1629, 3778, 3882], "bonded_neighbours_Å": {"O131": "H132 0.96, H133 0.96", "H132": "O131 0.96"}, "bader_charges_e": {"O131": -1.25, "H132": 0.62}, "homo_lumo_gap_eV": {"r²SCAN+rVV10": 7.19, "HSE06-D3(BJ)": 7.95}}, {"state": "the adsorbed complex", "is": "a minimum off the path, the lowest that was found with the gas whole, which may lie at another site", "lengths_Å": {"O131–H132": 0.99, "O131–H101": 1.64, "H132–O105": 1.72}, "bonded_neighbours_Å": {"H101": "O97 1.00", "O105": "H102 1.06, Si81 1.61", "O131": "H133 0.97, H132 0.99", "H132": "O131 0.99"}, "bader_charges_e": {"H101": 0.69, "O105": -1.49, "O131": -1.33, "H132": 0.69, "sum over the atoms from the gas": 0.01}, "gap_eV": {"r²SCAN+rVV10": 3.8, "HSE06-D3(BJ)": 4.81}, "dipole_e_Å": 0.58}, {"state": "the path's start", "is": "a minimum", "energy_eV": -0.71, "lengths_Å": {"In112–O131": 2.45, "H132–O105": 3.61, "H102–N123": 1.69, "O131–H132": 0.96, "O105–H102": 1.02, "In112–N123": 2.1}}, {"state": "the saddle", "is": "a saddle", "energy_eV": -0.66, "lengths_Å": {"In112–O131": 2.46, "H132–O105": 2.11, "H102–N123": 1.46, "O131–H132": 0.98, "O105–H102": 1.1, "In112–N123": 2.12}, "angles_deg": {"H132–O131–In112": 99, "N123–In112–O131": 79, "O131–H132–O105": 153, "H102–O105–H132": 70, "O105–H102–N123": 175, "In112–N123–H102": 100}, "bonded_neighbours_Å": {"H102": "O105 1.10", "O105": "H102 1.10, Si81 1.61", "In112": "O98 2.03, O106 2.37, O131 2.46, N114 2.12, N123 2.12", "N123": "C122 1.47, C124 1.47, In112 2.12", "O131": "H133 0.97, H132 0.98, In112 2.46", "H132": "O131 0.98"}, "bader_charges_e": {"H102": 0.6, "O105": -1.5, "In112": 1.76, "N123": -1.19, "O131": -1.3, "H132": 0.67}, "gap_eV": {"r²SCAN+rVV10": 3.95, "HSE06-D3(BJ)": 4.9}, "dipole_e_Å": 0.53}, {"state": "the path's end", "is": "a minimum", "energy_eV": -1.1, "lengths_Å": {"In112–O131": 2.1, "H132–O105": 1.03, "H102–N123": 1.02, "O131–H132": 1.52, "O105–H102": 2.1, "In112–N123": 2.29}, "bonded_neighbours_Å": {"H102": "N123 1.02", "O105": "H132 1.03, Si81 1.61", "In112": "O98 2.03, O131 2.10, O106 2.41, N114 2.14, N123 2.29", "N123": "H102 1.02, C122 1.47, C124 1.48, In112 2.29", "O131": "H133 0.96, In112 2.10", "H132": "O105 1.03"}, "bader_charges_e": {"H102": 0.47, "O105": -1.53, "In112": 1.82, "N123": -1.17, "O131": -1.3, "H132": 0.69}, "gap_eV": {"r²SCAN+rVV10": 4.08, "HSE06-D3(BJ)": 5.03}, "dipole_e_Å": 0.69}, {"state": "the surface after the step", "is": "a minimum", "lengths_Å": {"In112–O131": 2.01, "H132–O105": 0.99, "O131–H132": 1.77}, "stiff_vibrations_per_cm": [3334, 3430, 3814], "bonded_neighbours_Å": {"O105": "H132 0.99, Si81 1.61", "In112": "O98 1.99, O131 2.01, O106 2.28, N114 2.10", "O131": "H133 0.96, In112 2.01", "H132": "O105 0.99"}, "bader_charges_e": {"O105": -1.48, "In112": 1.82, "O131": -1.24, "H132": 0.67}, "gap_eV": {"r²SCAN+rVV10": 3.99, "HSE06-D3(BJ)": 4.95}, "band_edges_from_the_vacuum_eV": {"r²SCAN+rVV10": {"highest_filled": -6.23, "lowest_empty": -2.24}, "HSE06-D3(BJ)": {"highest_filled": -6.9, "lowest_empty": -1.96}}, "dipole_e_Å": 0.48}, {"state": "the leaving gas", "is": "a molecule of C₂H₇N", "lengths_Å": {"H102–N123": 1.01}, "bonded_neighbours_Å": {"H102": "N123 1.01", "N123": "H102 1.01, C122 1.45, C124 1.45"}, "bader_charges_e": {"H102": 0.4, "N123": -1.14}, "homo_lumo_gap_eV": {"r²SCAN+rVV10": 5.13, "HSE06-D3(BJ)": 5.61}}]}, "structures": {"about": "Positions in Å of the reacting groups and the atoms that hold them, with the vacuum along +z. The slab is periodic in its plane, so two bonded atoms may be printed a cell apart. The minima and saddles are r²SCAN+rVV10's.", "the path's start": "Si81 5.08 12.24 12.82; O98 1.23 11.24 13.78; H102 4.22 12.06 14.89; O105 4.83 11.55 14.25; O106 0.95 14.76 14.16; In112 1.29 12.67 15.25; N114 -0.76 12.94 15.72; C122 3.81 14.38 15.46; N123 3.26 13.08 15.84; C124 3.53 12.85 17.26; H125 3.36 15.22 16.00; H126 4.89 14.39 15.66; H127 3.69 14.56 14.39; H128 4.61 12.79 17.43; H129 3.15 13.66 17.90; H130 3.08 11.92 17.61; O131 1.48 10.45 16.26; H132 2.36 10.16 16.50; H133 1.37 10.17 15.32", "the saddle": "Si81 5.07 12.22 12.85; O98 1.19 11.34 13.67; H102 4.27 12.32 14.97; O105 4.79 11.61 14.31; O106 1.04 14.74 14.17; In112 1.51 12.65 15.19; N114 -0.51 12.87 15.77; C122 3.92 14.59 15.37; N123 3.47 13.25 15.76; C124 3.73 13.03 17.19; H125 3.37 15.39 15.87; H126 4.98 14.69 15.63; H127 3.83 14.72 14.30; H128 4.81 13.09 17.38; H129 3.25 13.80 17.82; H130 3.38 12.05 17.51; O131 2.46 10.49 15.87; H132 3.35 10.59 15.48; H133 1.97 10.05 15.16", "the path's end": "Si81 5.07 12.18 12.80; O98 1.14 11.42 13.68; H102 4.47 13.03 15.55; O105 5.03 11.48 14.25; O106 1.27 14.69 14.21; In112 1.88 12.57 15.18; N114 0.00 13.26 15.92; C122 4.11 15.01 15.29; N123 3.76 13.70 15.86; C124 3.77 13.72 17.34; H125 3.33 15.74 15.53; H126 5.07 15.36 15.69; H127 4.18 14.94 14.21; H128 4.74 14.06 17.71; H129 3.00 14.40 17.70; H130 3.57 12.71 17.71; O131 3.10 10.99 15.82; H132 4.22 11.18 14.81; H133 2.66 10.16 15.61"}, "notes_on_the_results": {"doubts": ["The prepared surface is metastable. In r²SCAN+rVV10 the step before also gave a product 1.17 eV lower, in which a further proton or ligand had moved.", "Another proposed path, which might be lower, came to nothing in DFT. The path has a hump, at which no saddle was found.", "One of the potential's lowest adsorbed complexes reacted as DFT relaxed it, by this step or another, so there may be a way with no barrier, or a deeper well before the saddle."]}, "run_times": ["search for the lowest product with the learned potential PET-MAD and D3(BJ), 2 runs (133 to 140 atoms): 486 to 884 s each on 16 vCPUs (AMD EPYC, Intel Xeon).", "first guesses at the step's saddles with the learned potential PET-MAD and D3(BJ), 2 runs (133 to 140 atoms): 408 to 622 s each on 16 vCPUs (AMD EPYC, Intel Xeon).", "relaxations with a learned potential, and not DFT, 3 runs (123 to 133 atoms): 46 to 69 s each on one shared H100.", "checks of the proposed structures with the learned potential PET-MAD and D3(BJ), 3 runs (133 to 140 atoms): 45 to 349 s each on 8 vCPUs (Intel Xeon).", "r²SCAN+rVV10 relaxation in VASP, with the learned potential PET-MAD choosing the steps (112 atoms): 765 s on 16 vCPUs (AMD EPYC).", "r²SCAN+rVV10 single point in VASP, after a rough start in RPBE, 18 runs (112 to 133 atoms): 253 to 995 s each on 32 vCPUs (AMD EPYC, Intel Xeon).", "r²SCAN+rVV10 relaxation of a molecule in VASP, with the learned potential PET-MAD choosing the steps, 4 runs (3 to 28 atoms): 92 to 2,630 s each on 8 vCPUs (AMD EPYC, Intel Xeon).", "r²SCAN+rVV10 single point of a molecule in VASP, after a rough start in RPBE, 4 runs (3 to 28 atoms): 86 to 7,292 s each on 8 vCPUs (AMD EPYC, Intel Xeon).", "r²SCAN+rVV10 relaxation in VASP, with the learned potential PET-MAD choosing the steps, 14 runs (123 to 133 atoms): 385 to 4,139 s each on 32 vCPUs (AMD EPYC, Intel Xeon).", "search for the step's paths with the learned potential PET-MAD and D3(BJ) (133 atoms): 3,851 s on 16 vCPUs (Intel Xeon).", "searches for saddles and their ends with a learned potential, and not DFT, 3 runs (133 atoms): 21 to 291 s each on one shared H100.", "turning groups about their bonds, with no energies: 3 s on 4 vCPUs (Intel Xeon).", "r²SCAN+rVV10 search for saddles and their ends in VASP, with the learned potential PET-MAD choosing the steps (133 atoms): 58,915 s on 32 vCPUs (Intel Xeon).", "rev-vdW-DF2 single point of a molecule in VASP, after a rough start in RPBE, 2 runs (3 to 10 atoms): 31 to 47 s each on 8 vCPUs (AMD EPYC).", "RPBE single point of a molecule in VASP, after a rough start in RPBE, 2 runs (3 to 10 atoms): 17 to 26 s each on 8 vCPUs (AMD EPYC).", "HSE06-D3(BJ) single point of a molecule in VASP, after a rough start in RPBE, 2 runs (3 to 10 atoms): 25 to 59 s each on 8 vCPUs (AMD EPYC).", "rev-vdW-DF2 single point in VASP, after a rough start in RPBE, 5 runs (123 to 133 atoms): 154 to 691 s each on 16 vCPUs (AMD EPYC, Intel Xeon).", "RPBE single point in VASP, after a rough start in RPBE, 5 runs (123 to 133 atoms): 135 to 300 s each on 16 vCPUs (AMD EPYC, Intel Xeon).", "HSE06-D3(BJ) single point in VASP, after a rough start in RPBE, 5 runs (123 to 133 atoms): 377 to 628 s each on 32 vCPUs (AMD EPYC, Intel Xeon).", "r²SCAN+rVV10 force constants by finite differences in VASP, 5 runs (123 to 133 atoms): 6,434 to 11,115 s each on 32 vCPUs (AMD EPYC).", "r²SCAN+rVV10 force constants by finite differences in VASP, 2 runs (3 to 10 atoms): 363 to 1,650 s each on 8 vCPUs (AMD EPYC)."]}